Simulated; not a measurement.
{"formula": "HgCdSe2", "space_group": "Cm", "property": "effective masses", "method": {"name": "r²SCAN+rVV10 without spin–orbit coupling or phonons, as the bare bands' conductivity masses, averaged over each edge's carriers at 300 K", "program": "The DFT code and BoltzTraP2 26.3.1"}, "notes": ["A carrier's mass is the harmonic mean over directions.", "The distance to the next band is the least at one k-point, among the states within 0.1 eV of the edge.", "A density-of-states mass gives the effective density of states at 300 K, and can lie under the conductivity mass where a band isn't parabolic.", "Spin–orbit coupling on its heavy atoms can change the masses markedly.", "The remaining notes are on the crystal's structure and ground state.", "With spin–orbit coupling a gap in r²SCAN+rVV10 is usually too narrow, so it needn't be nearer the real one than the gap without."], "caution": "Some of these results are doubtful; see the notes after them.", "values": {"electron_mass_mₑ": 0.032, "electron_masses_by_direction_mₑ": {"at 17° from a": 0.033, "across that direction": 0.032}, "electron_density_of_states_mass_mₑ": 0.029, "effective_density_of_conduction_states_at_300_K_per_cm3": 1.2e+17, "conduction_bottom_at": "Γ", "distance_to_the_next_conduction_band_eV": 1.72, "hole_mass_mₑ": 0.71, "hole_masses_by_direction_mₑ": {"along b": 0.6, "at 10° from the normal to the ab plane": 0.72, "at 10° from a": 0.83}, "hole_density_of_states_mass_mₑ": 1.5, "effective_density_of_valence_states_at_300_K_per_cm3": 4.5e+19, "valence_top_at": "Γ", "distance_to_the_next_valence_band_eV": 0.0}, "structure": {"cell": {"a": 14.368, "b": 4.334, "c": 7.486, "beta": 100.07}, "sites": [["Hg", "2a", 0, 0, 0], ["Hg", "2a", 0.2498, 0, 0.747], ["Cd", "2a", 0.5001, 0, 0.4979], ["Cd", "2a", 0.7504, 0, 0.2469], ["Se", "2a", 0.1885, 0, 0.0624], ["Se", "2a", 0.4379, 0, 0.8098], ["Se", "2a", 0.6865, 0, 0.5573], ["Se", "2a", 0.9371, 0, 0.3139]], "relaxed_in": "r²SCAN+rVV10", "starting_structure": "a calculated one from the Alexandria database"}, "ground_state": {"method": "r²SCAN+rVV10", "program": "dft", "energy_above_hull_meV_per_atom": 17, "magnetic_order": "none"}, "notes_on_the_results": {"notes": ["The gap of these bands, 0.14 eV, is well under HSE06's with spin–orbit coupling, 0.52, so a light band's mass is probably too light.", "A check of the slopes at some points suggests that the interpolation makes the electrons about 12% too heavy.", "The remaining notes are on the crystal's structure and ground state.", "In r²SCAN+rVV10, a gap as narrow as this crystal's is often half the real one, or less."], "on_the_method": {"known_error": "These bands' gap is far from HSE06's, which our tests don't cover, and a light band's mass can then be off by a factor of two or more."}}, "run_times": {"this_property": ["r²SCAN+rVV10 single point with band energies, 5 runs (8 atoms, 120 k-points): from 13 s (bands at 69 k-points) to 21 s (bands at 320 k-points) on 16 vCPUs (AMD EPYC), summing to 94 s.", "BoltzTraP2, band interpolation and Boltzmann transport (8 atoms, 5 bands, 576 irreducible k-points): 4 s on 4 vCPUs (Intel Xeon).", "Together these used 25 vCPU-minutes."]}}